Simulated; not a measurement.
{"formula": "Na4Pm3ErS8", "space_group": "R-3m", "property": "relaxed structure and formation energy", "method": {"name": "r²SCAN", "program": "our DFT code", "known_error": "On compounds of trivalent lanthanides with 4f in the core in our tests, it missed measured volumes by 1.5% and five formation enthalpies by 0.1 eV per atom on average. Its competing phases and elements may have used any of our builds. Put on one zero, their energies agreed within 0.13 meV per atom in nine of ten, but about one magnetic run in fifty ended in another state."}, "notes": ["A learned potential took the relaxation's first steps, and DFT finished it. No distortion of lower symmetry was looked for, except any that an order of spins or orbitals brings, so the crystal may be unstable against one.", "The hull is built from a list of measured and predicted phases of these elements, in the same method. Most of those were relaxed by a learned potential and then loosely by DFT, which in a few left the potential's cell as it was.", "The density takes Pm's mass number as 145.", "A label such as Na1 counts that element's sites, in the structure's order.", "The formation energy is relative to bcc Na, double hcp Pm, hcp Er (taken without spin, though weak 5d moments would lower that metal by about 20 meV per atom in r²SCAN with 4f frozen) and orthorhombic S₈.", "Our list of phases has no other structure of this formula, so none was compared.", "Pm and Er are calculated as trivalent, with their 4f electrons held in the core, so those moments and levels are left out. Their PAW files are pslibrary's, regenerated with an added f projector that was set by agreement with VASP.", "Holding 4f in the core leaves false steps in formation energy from one lanthanide to the next. The energy above the hull mostly cancels these steps. A frozen 4f shell overstates the lanthanides' contraction. In our r²SCAN tests against measured cells, insulators' volumes were typically 2% too large with Pr or Nd and 1 to 2% too small with Dy to Tm, against 0.5% too large with Y, La or Lu.", "Promethium has no stable isotope, so this crystal is radioactive.", "The gap in r²SCAN is usually too narrow, but the 4f levels that are left out, above all Pr's and Tb's, can really lie inside a wide gap, and make the real one narrower still."], "caution": "Some of these results are doubtful; see the notes after them.", "values": {"formation_energy_eV_per_atom": -2.106, "energy_above_hull_meV_per_atom": 5, "band_gap_eV": 2.54, "density_g_per_cm3": 4.18, "volume_Å3_per_atom": 23.59, "magnetic_order_without_4f_moments": "none", "dimensions_of_bonding": 3, "is_polar": false, "nearest_neighbours_Å": {"Er–S": 2.75, "Pm–S": 2.81, "Na–S": 2.92}, "neighbours": {"Na1": "6 S at 2.99 Å [NaS₆ octahedron]", "Na2": "6 S (4 at 2.92 and 2 at 2.93 Å) [NaS₆ octahedron, angles 85 to 95°]", "Pm": "6 S (2 at 2.81 and 4 at 2.82 Å) [PmS₆ octahedron, angles 85 to 95°]", "Er": "6 S at 2.75 Å [ErS₆ octahedron]", "S1": "3 Pm at 2.81 Å and 3 Na at 2.93 Å", "S2": "1 Er at 2.75 Å, 2 Pm at 2.82 Å and 3 Na (2 at 2.92 and 1 at 2.99 Å)"}, "lowest_mixture_of_other_formulas": [{"formula": "NaPmS2", "space_group": "R-3m", "share_of_atoms": 0.75, "formation_energy_eV_per_atom": -2.096, "structure_is_by_analogy": true}, {"formula": "NaErS2", "space_group": "R-3m", "share_of_atoms": 0.25, "formation_energy_eV_per_atom": -2.153, "structure_is_from": "the Materials Project"}], "energy_above_that_mixture_meV_per_atom": 5}, "structure": {"cell": {"a": 8.105, "c": 19.905}, "sites": [["Na", "3a", 0, 0, 0], ["Na", "9e", 0.5, 0, 0], ["Pm", "9d", 0.5, 0, 0.5], ["Er", "3b", 0, 0, 0.5], ["S", "6c", 0, 0, 0.2451], ["S", "18h", 0.1624, 0.8376, 0.577]], "relaxed_in": "r²SCAN", "before_relaxation": {"source": "a calculated one from the Alexandria database", "space_group": "R-3m", "cell": {"a": 8.128, "c": 20.066}, "sites": [["Na", "3a", 0, 0, 0], ["Na", "9e", 0.5, 0, 0], ["Pm", "9d", 0.5, 0, 0.5], ["Er", "3b", 0, 0, 0.5], ["S", "6c", 0, 0, 0.2443], ["S", "18h", 0.1628, 0.8372, 0.5764]]}}, "notes_on_the_results": {"notes": ["Through its 6 S, Na1 shares edges with 6 Na and 6 Pm, and corners with 6 Er. Through its 6 S, Na2 shares edges with 6 Na, 4 Pm and 2 Er, and corners with 6 Pm. Through its 6 S, Pm shares edges with 6 Na, 4 Pm and 2 Er, and corners with 6 Na. Through its 6 S, Er shares edges with 6 Na and 6 Pm, and corners with 6 Na.", "No moments survive from a start with parallel spins.", "Whether the band gap is direct is left open, since the calculated cell is nearly 4 copies of a smaller one, whose bands it folds together."]}, "run_times": {"relaxation_and_ground_state": ["The learned potential PET-OMat, first guess at the structure, which DFT may not use (16 atoms): 10 s on 4 vCPUs (AMD EPYC).", "Our DFT code, r²SCAN single point, 2 runs (16 atoms): 7 s (5×5×5 k-mesh) and 18 s (3×3×3 k-mesh, spin-polarised) on 4 vCPUs.", "Our DFT code, r²SCAN relaxation (16 atoms, 3×3×3 k-mesh, 6 steps): 7 s on 4 vCPUs (AMD EPYC).", "Our DFT code, r²SCAN single point with band energies (16 atoms, 3×3×3 k-mesh, bands at 35 k-points): 4 s on 16 vCPUs (AMD EPYC).", "Our DFT code, r²SCAN single point with band energies (16 atoms, 3×3×3 k-mesh, bands at 3 k-points): 4 s on 4 vCPUs (AMD EPYC).", "Together these used 4.1 vCPU-minutes."]}}